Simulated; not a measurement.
{"formula": "ZrCoSb", "space_group": "F-43m", "property": "sound speeds, the Debye temperature, and rough estimates of the thermal conductivity", "method": {"name": "Christoffel's equation for sound, starting from the crystal as relaxed in LDA", "program": "dft", "run_in": "LDA", "by_quantity": ["Debye temperature, longitudinal speed of sound, transverse speed of sound: LDA, from the elastic constants"], "in_general": "The elastic constants, from strained cells in the ground state's own method, give the speeds and the Debye temperature. Cahill's model gives the conductivity of a glass, and Slack's formula a rough one for the crystal, with no scattering calculated and the anharmonicity guessed from Poisson's ratio. In our test on 51 measured crystals, with r²SCAN's elastic constants, Slack's was typically off by a factor of 2.6, either way. The ground state's own program gives the stresses. Our own scripts fit the elastic constants to them, and apply the published formulas."}, "values": {"longitudinal_sound_speed_of_a_polycrystal_in_km/s": 5.73, "shear_sound_speed_of_a_polycrystal_in_km/s": 3.24, "Debye_mean_of_the_sound_speeds_in_km/s": 3.59, "highest_sound_speed_in_any_direction_in_km/s": 6.06, "lowest_sound_speed_in_any_direction_in_km/s": 2.99, "acoustic_impedance_of_a_polycrystal_in_MRayl": 48.6, "Debye_temperature_from_the_elastic_constants_in_K": 410, "least_lattice_thermal_conductivity_at_300_K_by_Cahill's_model_in_W/(m_K)": 0.89, "lattice_thermal_conductivity_at_300_K_by_Slack's_formula_in_W/(m_K)": 33.5}, "structure": {"cell": {"a": 5.974}, "sites": [["Zr", "4a", 0, 0, 0], ["Co", "4c", 0.25, 0.25, 0.25], ["Sb", "4b", 0.5, 0.5, 0.5]], "relaxed_in": "LDA", "starting_structure": "a calculated one from the Open Quantum Materials Database"}, "notes_on_the_results": {"notes": ["Sound, from the elastic constants by the DFT code's LDA: in a polycrystal 5.73 km/s lengthwise and 3.24 in shear, from a bulk modulus of 160 GPa, a shear modulus of 89.1 GPa and a density of 8.47 g/cm³. Its acoustic impedance is 48.6 MRayl.", "The three waves' speeds in km/s are 6.06, 2.99 and 2.99 along a. Over all directions they range from 2.99 to 6.06.", "Debye temperature: 410 K, from a mean speed of 3.59 km/s, which is over the single crystal's directions and weights the slowest waves most.", "Cahill's model gives 0.89 W/(m K) at 300 K for the conductivity that its lattice would have as a glass, which is roughly the least that it could have.", "Slack's formula gives 34 W/(m K) at 300 K, for 3 atoms in the primitive cell and a Grüneisen parameter of 1.57, which is only guessed from Poisson's ratio, 0.26. No scattering of phonons was calculated."]}, "run_times": {"this_calculation": ["LDA relaxation in a fixed cell for the elastic constants, 2 runs (3 atoms, 7×7×7 k-mesh, 3 steps): 7 to 8 s each on 4 vCPUs (Intel Xeon)."]}}